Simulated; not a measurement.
{"formula": "HfMoMn4", "space_group": "F-43m", "property": "Bader charges", "method": {"name": "r²SCAN, with Bader's analysis of the density", "program": "our DFT code", "known_error": "In our tests on over 100 crystals, our DFT code's and VASP's mean charges of an element differed by 0.01 e in the median, and by about 0.3 e at most, in perchlorates, where our DFT code's match a calculation with all the electrons."}, "notes": ["A Bader charge is not an oxidation state: in a salt it's usually smaller, and in an alloy it also counts how the atoms share the space.", "Our own script averages the atoms' charges, and gives any maximum of the density on a bond between two like atoms of a non-metal or metalloid to those atoms.", "Electrons between the atoms, as in an electride, count as an atom's unless the density has a maximum there.", "The values leave out spin–orbit coupling.", "The remaining notes are on the crystal's structure and ground state.", "r²SCAN can give a metal moments that are too large, or that the real one lacks, and can choose the wrong order.", "r²SCAN's large moments on Mn made several metals' volumes over 5% too large in our tests."], "caution": "The crystal's structure or ground state is in some doubt; see the notes after the results.", "values": {"mean_charges_e": {"Hf": 1.37, "Mo": -0.3, "Mn": -0.27}, "mean_basin_volumes_Å3": {"Hf": 14.3, "Mo": 19.4, "Mn": 13.9}}, "structure": {"cell": {"a": 7.093}, "sites": [["Hf", "4a", 0, 0, 0], ["Mo", "4c", 0.25, 0.25, 0.25], ["Mn", "16e", 0.6249, 0.6249, 0.6249]], "relaxed_in": "r²SCAN", "starting_structure": "a calculated one from the Alexandria database"}, "ground_state": {"method": "r²SCAN", "program": "our DFT code", "energy_above_hull_meV_per_atom": 82, "magnetic_order": "antiferromagnetic"}, "notes_on_the_results": {"notes": ["The remaining notes are on the crystal's structure and ground state.", "In its magnetic order, a distortion strains the crystal by up to 1.0% and shifts atoms by up to 0.05 Å, which is averaged out in the structure that is given."]}, "run_times": {"this_property": ["Our DFT code, r²SCAN single point with Bader charges (12 atoms, 500 k-points, spin-polarised): 39 s on 16 vCPUs (AMD EPYC)."]}}